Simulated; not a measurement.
{"formula": "BiIrS2", "space_group": "R-3m", "property": "electric field gradients and quadrupole couplings", "method": {"name": "r²SCAN", "program": "dft", "known_error": "These runs use's own PAW data, which differ from the ground state's."}, "notes": ["Spin–orbit coupling is left out, which can move the gradients at and beside Bi and Ir. In our tests it moved some heavy elements' by next to nothing, and Bi's in Bi₂Se₃ by over half."], "caution": "Some of these results are doubtful; see the notes after them.", "structure": {"cell": {"a": 3.566, "c": 24.17}, "sites": [["Bi", "3a", 0, 0, 0], ["Ir", "3b", 0, 0, 0.5], ["S", "6c", 0, 0, 0.1181]], "relaxed_in": "r²SCAN", "starting_structure": "a calculated one from the Open Quantum Materials Database"}, "values": {"sites": {"Bi": {"Vzz_1e21_V_per_m2": 53.1, "asymmetry": 0.0, "Vzz_axis": "along c (towards a neighbouring S)", "isotope": "209Bi", "quadrupole_coupling_size_MHz": 542, "highest_NQR_line_MHz": 90.4}, "Ir": {"Vzz_1e21_V_per_m2": 13.9, "asymmetry": 0.0, "isotope": "191Ir", "quadrupole_coupling_size_MHz": 274, "highest_NQR_line_MHz": 137}, "S": {"Vzz_1e21_V_per_m2": 0.29, "asymmetry": 0.0, "isotope": "33S", "quadrupole_coupling_size_MHz": 0.493, "highest_NQR_line_MHz": 0.247}}}, "ground_state": {"method": "r²SCAN", "program": "dft", "energy_above_hull_meV_per_atom": 39, "magnetic_order": "none"}, "notes_on_the_results": {"notes": ["The gradients are for atoms at rest. Vzz is the tensor's principal value of largest size. A coupling is the size of eQVzz/h, for the isotope's tabulated quadrupole moment Q (Stone, IAEA, INDC(NDS)-0833, 2021, and for Bi arXiv:2503.19488).", "By Löwdin's projections in the DFT code, Bi's p orbital along the axis of Vzz holds 0.74 electrons, and the two across it 1.02 each on average. These counts move charge from anions to cations, so they compare only between sites with like neighbours, and to about 0.03 electron. In our tests such counts followed large changes of a gradient, but not always those of about 10%.", "The gradient at Ir is less sure than the known error says.", "At Ir and S, a coarser mesh of k-points may change the gradient by up to a quarter, or by 0.04 × 10²¹ V/m² where it is small.", "The remaining notes are on the crystal's structure and ground state.", "Spin–orbit coupling takes the ground state's density of states at the Fermi level from 0.16 to 0.20 per eV per atom."]}, "run_times": {"this_property": ["r²SCAN single point with electric field gradients (4 atoms, 12,500 k-points): 80 s on 4 vCPUs (Intel Xeon).", "r²SCAN single point with electric field gradients on a coarser k-mesh as a check (4 atoms, 5,488 k-points): 34 s on 4 vCPUs (Intel Xeon).", "r²SCAN single point (4 atoms, 2,700 k-points): 18 s on 4 vCPUs (AMD EPYC).", "Together these used 8.8 vCPU-minutes."]}}